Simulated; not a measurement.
{"formula": "Rb2AcF6", "space_group": "Immm", "property": "plasma frequency and Fermi velocity", "method": {"name": "r²SCAN", "program": "The DFT code and BoltzTraP2 26.3.1", "known_error": "In our tests on 28 metals, its plasma frequencies missed the measured ones by 13% in the median and were mostly too high, most of all in the magnets Fe and FeSn, at 1.7 and 2.6 times the measured."}, "notes": ["BoltzTraP2 interpolated the bands from 454 irreducible k-points. The sums over the Fermi surface are at 300 K, without spin–orbit coupling. The plasma frequency is Drude's, unscreened. All electrons are taken to have one mean free path λ, which isn't calculated. Correlations that make electrons heavier are left out.", "These are the figures of the magnetic order that is given, and can change much with that order.", "The remaining notes are on the crystal's structure and ground state.", "The ground state's two gaps alone don't show whether spin–orbit coupling has inverted the bands.", "r²SCAN can give a metal moments that are too large, or that the real one lacks, and can choose the wrong order."], "caution": "The crystal's structure or ground state is in some doubt; see the notes after the results.", "values": {"plasma_frequency_eV": 0.39, "rms_fermi_velocity_1e5_m_per_s": 0.36, "resistivity_times_mean_free_path_1e-16_ohm_m2": 127, "lowest_plasma_frequency_eV": 0.3, "highest_plasma_frequency_eV": 0.47, "resistivity_times_mean_free_path_along_best_axis_1e-16_ohm_m2": 88.9, "resistivity_times_mean_free_path_along_worst_axis_1e-16_ohm_m2": 220, "spin_polarisation_of_current_percent": -100}, "structure": {"cell": {"a": 4.38, "b": 6.413, "c": 13.215}, "sites": [["Rb", "4i", 0, 0, 0.3349], ["Ac", "2a", 0, 0, 0], ["F", "4h", 0, 0.2941, 0.5], ["F", "8l", 0, 0.2225, 0.1463]], "relaxed_in": "r²SCAN", "starting_structure": "a calculated one from the Alexandria database"}, "ground_state": {"method": "r²SCAN", "program": "dft", "energy_above_hull_meV_per_atom": 101, "magnetic_order": "ferromagnetic", "kind_of_order_is_decided_in_this_method": false}, "notes_on_the_results": {"notes": ["The plasma frequency is 0.47 eV along b, 0.38 along a and 0.30 along c, with a root mean square of 0.39.", "The resistivity times λ is 88.9 × 10⁻¹⁶ Ω m² along b, 127 along a and 220 along c, with a harmonic mean of 127.", "The mean plasma frequency is 0.00 eV for the majority spin and 0.39 eV for the minority spin, which add in squares. In these sums the two spins have 0.00 and 0.94 states per eV and atom. With one relaxation time, the current's spin polarisation is 100%, in favour of the minority spin.", "The remaining notes are on the crystal's structure and ground state.", "Another structure of this formula, one built by analogy with a form of Rb₂TbF₆, in space group C2/c, lies 40 meV per atom below the crystal.", "The magnetic order is undecided, since the lowest states are too close to rank with confidence.", "The crystal's carriers and moments are those of holes in its anions' p bands. A functional without exact exchange spreads such holes too far, and so can a hybrid on the same symmetric structure. A real crystal would probably trap them, on single anions or in bonds between two, and not be a magnetic metal."]}, "run_times": {"this_property": ["r²SCAN single point with band energies, 5 runs (9 atoms, 480 k-points, spin-polarised): from 46 s (bands at 188 k-points) to 93 s (bands at 454 k-points) on 16 vCPUs (Intel Xeon), summing to 5.2 min.", "BoltzTraP2, band interpolation and Boltzmann transport, 3 runs (9 atoms, 11 bands): from 4 s (77 irreducible k-points) to 7 s (454 irreducible k-points) on 4 vCPUs (AMD EPYC), summing to 15 s.", "Together these used 83 vCPU-minutes."]}}